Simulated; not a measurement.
{"material": "amorphous Hf₀.₉Tm₀.₁O₁.₉₅ on 4H-SiC", "family": "amorphous insulators on GaN and silicon carbide", "design": {"channel": "4H-SiC", "host": "Hf", "guest": "Tm", "share": 0.1, "nitrogen": 0}, "what": "one periodic stack of amorphous Hf₀.₉Tm₀.₁O₁.₉₅ and 4H-SiC(0001), with two interfaces", "formula": "Hf32Tm4C120H24O82Si120", "method": "Quenched from the melt with the learned potential PET-MAD, and partly relaxed in r²SCAN (our DFT code) with the channel's inner planes held. The barriers use this stack's line-up, HSE06 edges for the channel, and dielectric-dependent PBE0 edges for the vibrating glass. The channel is two mirrored halves, whose backs are capped with hydrogen and face each other across a gap.", "check_against_measurements": {"summary": "Barriers for holes were compared with 18 photoemission values from three groups, mostly of simple oxides on GaN. A change of insulator within one group's values was 0.63 eV off, against 1.03 eV for predicting no change, but among the metal oxides alone it was hardly better than predicting no change. Barriers for electrons failed the same check (1.6 eV off, no better than no change), and oxynitrides, the interface's own dipole and the other properties are unchecked.", "properties": {"barrier for holes": {"bar": "missed, with an error in a change of 0.63 eV, where 0.5 was allowed and predicting no change gives 1.03", "least_change_taken_as_resolved": "0.65 eV"}}, "failed": {"barrier for electrons": "an error in a change of 1.63 eV, against a bar of 0.50 and 1.60 for predicting no change"}}, "known_limit": "Against 12 measured cases on GaN and SiC, ten of this method's conduction edges were within about 0.8 eV, as often high as low. MgO's was about 3 eV too low, and that of an oxide of Al and Ti 1.5 eV too high. So a change in the barrier for electrons between insulators was no better than predicting none. Where our DFT code holds a lanthanide's 4f shell in the core, it uses pslibrary's PAW files with an added f projector. That projector was set by agreement with VASP, so a repeat in VASP isn't wholly independent.", "caveats": ["The learned potential treated Tm as Lu. DFT has Tm with its 4f shell in the core, so the edges leave out any 4f levels.", "By our own rule, a cell is partly crystallised if its cations' strongest Bragg peak is over half a perfect crystal's. Glassy ones have 0.15 to 0.4 of it, and some lie between.", "The hybrid's gaps of these glasses can miss those of real films by about 2 eV either way. Silica's is 9.9 eV against a measured 8.9 (Afanas'ev and Stesmans, 2000), and MgO's barriers on GaN are 2.3 eV for holes and 0.1 for electrons, against a measured 1.2 and 2.8 (Supardan and colleagues, 2019)."], "against_photoemission": "This very pair wasn't compared. In the check's HfO₂ on 4H-SiC, the insulator's conduction edge over the channel's valence edge is 0.23 eV above one group's measured value, and the barrier for holes is 0.57 eV above one group's measured value. This design may miss by another amount.", "quench_ps": 13.8, "partly_crystallised": false, "strongest_bragg_peak_of_the_cations": 0.377, "barriers_ev": {"electrons": 0.68, "holes": 2.305}, "r2scan_gap_at_one_k_point_ev": 2.41, "largest_force_left_ev_angstrom": 0.058, "structure_from_learned_potential": {"lattice_angstrom": [[9.228, 5.328, 0.0], [-9.228, 5.328, 0.0], [0.0, 0.0, 45.774]], "sites_fractional": [["Si", 0.0029, 0.5069, 0.5997], ["Si", 0.1688, 0.8416, 0.5988], ["Si", 0.0049, 0.005, 0.6001], ["Si", 0.1696, 0.339, 0.5986], ["Si", 0.3302, 0.6711, 0.5987], ["Si", 0.3349, 0.1701, 0.5988], ["Si", 0.5015, 0.5068, 0.5983], ["Si", 0.6656, 0.8373, 0.5983], ["Si", 0.5024, 0.007, 0.5985], ["Si", 0.6677, 0.3397, 0.5981], ["Si", 0.8367, 0.6734, 0.5972], ["Si", 0.8389, 0.1711, 0.5978], ["C", 0.1669, 0.6726, 0.5851], ["C", 0.3369, 0.0055, 0.5847], ["C", 0.1688, 0.1708, 0.5853], ["C", 0.335, 0.5059, 0.5852], ["C", 0.4991, 0.8379, 0.5853], ["C", 0.5004, 0.3385, 0.5851], ["C", 0.6676, 0.6718, 0.5846], ["C", 0.8358, 0.0019, 0.5854], ["C", 0.6704, 0.1725, 0.5854], ["C", 0.8352, 0.5039, 0.585], ["C", 0.0023, 0.8396, 0.5848], ["C", 0.0027, 0.3391, 0.5851], ["Si", 0.1666, 0.6676, 0.5439], ["Si", 0.3339, 0.0007, 0.5436], ["Si", 0.1668, 0.167, 0.544], ["Si", 0.3335, 0.5009, 0.5438], ["Si", 0.4994, 0.834, 0.5438], ["Si", 0.4997, 0.3342, 0.5437], ["Si", 0.6666, 0.6676, 0.5435], ["Si", 0.8341, 0.9999, 0.5439], ["Si", 0.6672, 0.1677, 0.5437], ["Si", 0.8338, 0.5004, 0.5437], ["Si", 0.0005, 0.8348, 0.5437], ["Si", 0.0004, 0.3345, 0.5438], ["C", 0.1667, 0.5, 0.5301], ["C", 0.3333, 0.8333, 0.5301], ["C", 0.1667, 1.0, 0.5301], ["C", 0.3333, 0.3333, 0.5301], ["C", 0.5, 0.6667, 0.5301], ["C", 0.5, 0.1667, 0.5301], ["C", 0.6667, 0.5, 0.5301], ["C", 0.8333, 0.8333, 0.5301], ["C", 0.6667, 1.0, 0.5301], ["C", 0.8333, 0.3333, 0.5301], ["C", 0.0, 0.6667, 0.5301], ["C", 0.0, 0.1667, 0.5301], ["Si", 0.1667, 0.5, 0.4887], ["Si", 0.3333, 0.8333, 0.4887], ["Si", 0.1667, 1.0, 0.4887], ["Si", 0.3333, 0.3333, 0.4887], ["Si", 0.5, 0.6667, 0.4887], ["Si", 0.5, 0.1667, 0.4887], ["Si", 0.6667, 0.5, 0.4887], ["Si", 0.8333, 0.8333, 0.4887], ["Si", 0.6667, 1.0, 0.4887], ["Si", 0.8333, 0.3333, 0.4887], ["Si", 0.0, 0.6667, 0.4887], ["Si", 0.0, 0.1667, 0.4887], ["C", 0.1667, 0.6667, 0.4749], ["C", 0.3333, 0.0, 0.4749], ["C", 0.1667, 0.1667, 0.4749], ["C", 0.3333, 0.5, 0.4749], ["C", 0.5, 0.8333, 0.4749], ["C", 0.5, 0.3333, 0.4749], ["C", 0.6667, 0.6667, 0.4749], ["C", 0.8333, 0.0, 0.4749], ["C", 0.6667, 0.1667, 0.4749], ["C", 0.8333, 0.5, 0.4749], ["C", 0.0, 0.8333, 0.4749], ["C", 0.0, 0.3333, 0.4749], ["Si", 0.1667, 0.6667, 0.4337], ["Si", 0.3333, 0.0, 0.4337], ["Si", 0.1667, 0.1667, 0.4337], ["Si", 0.3333, 0.5, 0.4337], ["Si", 0.5, 0.8333, 0.4337], ["Si", 0.5, 0.3333, 0.4337], ["Si", 0.6667, 0.6667, 0.4337], ["Si", 0.8333, 0.0, 0.4337], ["Si", 0.6667, 0.1667, 0.4337], ["Si", 0.8333, 0.5, 0.4337], ["Si", 0.0, 0.8333, 0.4337], ["Si", 0.0, 0.3333, 0.4337], ["C", 1.0, 0.5, 0.42], ["C", 0.1667, 0.8333, 0.42], ["C", 0.0, 0.0, 0.42], ["C", 0.1667, 0.3333, 0.42], ["C", 0.3333, 0.6667, 0.42], ["C", 0.3333, 0.1667, 0.42], ["C", 0.5, 0.5, 0.42], ["C", 0.6667, 0.8333, 0.42], ["C", 0.5, 1.0, 0.42], ["C", 0.6667, 0.3333, 0.42], ["C", 0.8333, 0.6667, 0.42], ["C", 0.8333, 0.1667, 0.42], ["Si", 1.0, 0.5, 0.3787], ["Si", 0.1667, 0.8333, 0.3787], ["Si", 0.0, 0.0, 0.3787], ["Si", 0.1667, 0.3333, 0.3787], ["Si", 0.3333, 0.6667, 0.3787], ["Si", 0.3333, 0.1667, 0.3787], ["Si", 0.5, 0.5, 0.3787], ["Si", 0.6667, 0.8333, 0.3787], ["Si", 0.5, 1.0, 0.3787], ["Si", 0.6667, 0.3333, 0.3787], ["Si", 0.8333, 0.6667, 0.3787], ["Si", 0.8333, 0.1667, 0.3787], ["C", 0.1667, 0.6667, 0.3649], ["C", 0.3333, 0.0, 0.3649], ["C", 0.1667, 0.1667, 0.3649], ["C", 0.3333, 0.5, 0.3649], ["C", 0.5, 0.8333, 0.3649], ["C", 0.5, 0.3333, 0.3649], ["C", 0.6667, 0.6667, 0.3649], ["C", 0.8333, 0.0, 0.3649], ["C", 0.6667, 0.1667, 0.3649], ["C", 0.8333, 0.5, 0.3649], ["C", 0.0, 0.8333, 0.3649], ["C", 0.0, 0.3333, 0.3649], ["H", 0.1667, 0.6667, 0.3415], ["H", 0.3333, 0.0, 0.3415], ["H", 0.1667, 0.1667, 0.3415], ["H", 0.3333, 0.5, 0.3415], ["H", 0.5, 0.8333, 0.3415], ["H", 0.5, 0.3333, 0.3415], ["H", 0.6667, 0.6667, 0.3415], ["H", 0.8333, 0.0, 0.3415], ["H", 0.6667, 0.1667, 0.3415], ["H", 0.8333, 0.5, 0.3415], ["H", 0.0, 0.8333, 0.3415], ["H", 0.0, 0.3333, 0.3415], ["Si", 0.0018, 0.504, 0.999], ["Si", 0.1704, 0.8351, 0.9995], ["Si", 0.0022, 0.0046, 0.9991], ["Si", 0.1665, 0.3352, 0.9996], ["Si", 0.3368, 0.669, 0.0009], ["Si", 0.3312, 0.1683, 0.9983], ["Si", 0.4925, 0.495, 0.0004], ["Si", 0.6675, 0.835, 0.0007], ["Si", 0.5028, 0.0077, 0.9981], ["Si", 0.6696, 0.3387, 0.9997], ["Si", 0.8386, 0.6692, 0.9999], ["Si", 0.8318, 0.1685, 0.9996], ["C", 0.1685, 0.6689, 0.0138], ["C", 0.3354, 0.0038, 0.0126], ["C", 0.1674, 0.1689, 0.0134], ["C", 0.331, 0.5005, 0.0145], ["C", 0.5025, 0.8395, 0.0129], ["C", 0.4988, 0.3315, 0.0132], ["C", 0.6656, 0.666, 0.0131], ["C", 0.8346, 0.0025, 0.0134], ["C", 0.6674, 0.1698, 0.0133], ["C", 0.8358, 0.5023, 0.0139], ["C", 0.0041, 0.8382, 0.0129], ["C", 0.9989, 0.3346, 0.0126], ["Si", 0.1666, 0.6669, 0.0549], ["Si", 0.3339, 0.0009, 0.0544], ["Si", 0.167, 0.1669, 0.0547], ["Si", 0.3326, 0.4998, 0.0552], ["Si", 0.5004, 0.8349, 0.0547], ["Si", 0.4995, 0.3325, 0.0547], ["Si", 0.6663, 0.6663, 0.0546], ["Si", 0.8338, 0.0006, 0.0548], ["Si", 0.6666, 0.167, 0.0547], ["Si", 0.8338, 0.5003, 0.0549], ["Si", 0.001, 0.8344, 0.0546], ["Si", 0.9997, 0.3336, 0.0545], ["C", 0.1667, 0.5, 0.0686], ["C", 0.3333, 0.8333, 0.0686], ["C", 0.1667, 1.0, 0.0686], ["C", 0.3333, 0.3333, 0.0686], ["C", 0.5, 0.6667, 0.0686], ["C", 0.5, 0.1667, 0.0686], ["C", 0.6667, 0.5, 0.0686], ["C", 0.8333, 0.8333, 0.0686], ["C", 0.6667, 1.0, 0.0686], ["C", 0.8333, 0.3333, 0.0686], ["C", 0.0, 0.6667, 0.0686], ["C", 0.0, 0.1667, 0.0686], ["Si", 0.1667, 0.5, 0.11], ["Si", 0.3333, 0.8333, 0.11], ["Si", 0.1667, 1.0, 0.11], ["Si", 0.3333, 0.3333, 0.11], ["Si", 0.5, 0.6667, 0.11], ["Si", 0.5, 0.1667, 0.11], ["Si", 0.6667, 0.5, 0.11], ["Si", 0.8333, 0.8333, 0.11], ["Si", 0.6667, 1.0, 0.11], ["Si", 0.8333, 0.3333, 0.11], ["Si", 0.0, 0.6667, 0.11], ["Si", 0.0, 0.1667, 0.11], ["C", 0.1667, 0.6667, 0.1238], ["C", 0.3333, 0.0, 0.1238], ["C", 0.1667, 0.1667, 0.1238], ["C", 0.3333, 0.5, 0.1238], ["C", 0.5, 0.8333, 0.1238], ["C", 0.5, 0.3333, 0.1238], ["C", 0.6667, 0.6667, 0.1238], ["C", 0.8333, 0.0, 0.1238], ["C", 0.6667, 0.1667, 0.1238], ["C", 0.8333, 0.5, 0.1238], ["C", 0.0, 0.8333, 0.1238], ["C", 0.0, 0.3333, 0.1238], ["Si", 0.1667, 0.6667, 0.165], ["Si", 0.3333, 0.0, 0.165], ["Si", 0.1667, 0.1667, 0.165], ["Si", 0.3333, 0.5, 0.165], ["Si", 0.5, 0.8333, 0.165], ["Si", 0.5, 0.3333, 0.165], ["Si", 0.6667, 0.6667, 0.165], ["Si", 0.8333, 0.0, 0.165], ["Si", 0.6667, 0.1667, 0.165], ["Si", 0.8333, 0.5, 0.165], ["Si", 0.0, 0.8333, 0.165], ["Si", 0.0, 0.3333, 0.165], ["C", 1.0, 0.5, 0.1787], ["C", 0.1667, 0.8333, 0.1787], ["C", 0.0, 0.0, 0.1787], ["C", 0.1667, 0.3333, 0.1787], ["C", 0.3333, 0.6667, 0.1787], ["C", 0.3333, 0.1667, 0.1787], ["C", 0.5, 0.5, 0.1787], ["C", 0.6667, 0.8333, 0.1787], ["C", 0.5, 1.0, 0.1787], ["C", 0.6667, 0.3333, 0.1787], ["C", 0.8333, 0.6667, 0.1787], ["C", 0.8333, 0.1667, 0.1787], ["Si", 1.0, 0.5, 0.22], ["Si", 0.1667, 0.8333, 0.22], ["Si", 0.0, 0.0, 0.22], ["Si", 0.1667, 0.3333, 0.22], ["Si", 0.3333, 0.6667, 0.22], ["Si", 0.3333, 0.1667, 0.22], ["Si", 0.5, 0.5, 0.22], ["Si", 0.6667, 0.8333, 0.22], ["Si", 0.5, 1.0, 0.22], ["Si", 0.6667, 0.3333, 0.22], ["Si", 0.8333, 0.6667, 0.22], ["Si", 0.8333, 0.1667, 0.22], ["C", 0.1667, 0.6667, 0.2338], ["C", 0.3333, 0.0, 0.2338], ["C", 0.1667, 0.1667, 0.2338], ["C", 0.3333, 0.5, 0.2338], ["C", 0.5, 0.8333, 0.2338], ["C", 0.5, 0.3333, 0.2338], ["C", 0.6667, 0.6667, 0.2338], ["C", 0.8333, 0.0, 0.2338], ["C", 0.6667, 0.1667, 0.2338], ["C", 0.8333, 0.5, 0.2338], ["C", 0.0, 0.8333, 0.2338], ["C", 0.0, 0.3333, 0.2338], ["H", 0.1667, 0.6667, 0.2572], ["H", 0.3333, 0.0, 0.2572], ["H", 0.1667, 0.1667, 0.2572], ["H", 0.3333, 0.5, 0.2572], ["H", 0.5, 0.8333, 0.2572], ["H", 0.5, 0.3333, 0.2572], ["H", 0.6667, 0.6667, 0.2572], ["H", 0.8333, 0.0, 0.2572], ["H", 0.6667, 0.1667, 0.2572], ["H", 0.8333, 0.5, 0.2572], ["H", 0.0, 0.8333, 0.2572], ["H", 0.0, 0.3333, 0.2572], ["O", 0.3242, 0.6665, 0.6349], ["Hf", 0.6689, 0.011, 0.7628], ["O", 0.5927, 0.0851, 0.7964], ["O", 0.1671, 0.9533, 0.8455], ["O", 0.9522, 0.4112, 0.7921], ["O", 0.7542, 0.4216, 0.7473], ["O", 0.6223, 0.631, 0.6859], ["O", 0.6551, 0.3463, 0.6345], ["O", 0.8445, 0.8246, 0.8518], ["O", 0.5104, 0.1683, 0.9101], ["O", 0.5184, 0.3492, 0.6874], ["O", 0.1585, 0.5938, 0.8623], ["O", 0.0139, 0.9664, 0.8029], ["Hf", 0.9273, 0.5339, 0.87], ["O", 0.779, 0.9166, 0.7431], ["Hf", 0.8496, 0.9662, 0.8231], ["O", 0.1939, 0.4914, 0.9126], ["O", 0.7974, 0.5085, 0.6942], ["Hf", 0.13, 0.8511, 0.805], ["O", 0.1604, 0.1431, 0.6869], ["O", 0.0049, 0.1478, 0.9121], ["Tm", 0.6601, 0.6344, 0.945], ["O", 0.6773, 0.8633, 0.7975], ["O", 0.5198, 0.0272, 0.635], ["Hf", 0.6817, 0.0258, 0.6617], ["Hf", 0.3188, 0.6016, 0.7394], ["Hf", 0.0374, 0.1952, 0.6635], ["O", 0.3134, 0.1583, 0.9614], ["O", 0.8321, 0.6709, 0.6327], ["O", 0.8436, 0.3541, 0.9014], ["O", 0.851, 0.0365, 0.6838], ["Hf", 0.7865, 0.233, 0.8169], ["Hf", 0.6052, 0.4573, 0.7259], ["O", 0.7739, 0.6798, 0.7339], ["Hf", 0.4852, 0.199, 0.7899], ["O", 0.9852, 0.3415, 0.6813], ["O", 0.5484, 0.0636, 0.7385], ["Tm", 0.2243, 0.1911, 0.7342], ["O", 0.8461, 0.1584, 0.6336], ["Hf", 0.6955, 0.526, 0.6595], ["O", 0.1586, 0.2194, 0.7772], ["Hf", 0.6507, 0.7193, 0.7663], ["O", 0.8146, 0.1564, 0.9629], ["Hf", 0.293, 0.5082, 0.8749], ["O", 0.6156, 0.5043, 0.908], ["O", 0.0052, 0.7147, 0.7686], ["O", 0.4486, 0.2715, 0.7491], ["Hf", 0.2026, 0.2291, 0.9316], ["O", 0.1879, 0.8351, 0.9636], ["Hf", 0.9909, 0.7104, 0.7228], ["O", 0.6848, 0.3454, 0.8071], ["Hf", 0.7014, 0.6628, 0.8774], ["O", 0.5128, 0.5245, 0.6348], ["O", 0.3077, 0.5868, 0.6905], ["Hf", 0.4748, 0.6659, 0.6624], ["O", 0.19, 0.0391, 0.9105], ["O", 0.7819, 0.8197, 0.9106], ["O", 0.2505, 0.7586, 0.808], ["O", 0.8436, 0.6697, 0.9649], ["Hf", 0.6948, 0.2208, 0.9333], ["O", 0.3453, 0.6715, 0.9653], ["O", 0.1358, 0.9401, 0.7262], ["O", 0.1746, 0.3632, 0.7301], ["Hf", 0.0453, 0.313, 0.7658], ["Hf", 0.7661, 0.8378, 0.7034], ["O", 0.0227, 0.5277, 0.7181], ["Hf", 0.1326, 0.9403, 0.6704], ["O", 0.926, 0.3542, 0.849], ["O", 0.0214, 0.0189, 0.6363], ["O", 0.1689, 0.3401, 0.6341], ["O", 0.0121, 0.5183, 0.635], ["Hf", 0.8361, 0.3381, 0.7122], ["O", 0.6456, 0.8381, 0.6343], ["O", 0.8752, 0.1384, 0.7928], ["Tm", 0.1897, 0.1971, 0.8231], ["O", 0.4887, 0.5475, 0.7417], ["Hf", 0.8351, 0.5356, 0.7883], ["O", 0.3454, 0.0201, 0.6895], ["O", 0.1096, 0.7404, 0.6839], ["O", 0.5071, 0.0304, 0.9614], ["O", 0.6753, 0.8377, 0.9643], ["Tm", 0.5077, 0.3219, 0.8803], ["Hf", 0.4869, 0.1773, 0.6642], ["O", 0.0154, 0.5159, 0.9635], ["O", 0.6931, 0.5985, 0.7923], ["O", 0.8505, 0.2092, 0.7413], ["Hf", 0.8917, 0.1943, 0.8803], ["O", 0.0146, 0.1087, 0.8562], ["Hf", 0.3294, 0.9909, 0.9339], ["O", 0.5051, 0.6274, 0.868], ["O", 0.1704, 0.8627, 0.6335], ["O", 0.9994, 0.0198, 0.9629], ["O", 0.2194, 0.4134, 0.8349], ["O", 0.2968, 0.0073, 0.7777], ["Hf", 0.1406, 0.556, 0.8183], ["O", 0.1697, 0.3297, 0.9641], ["O", 0.7578, 0.0771, 0.8474], ["O", 0.2844, 0.8147, 0.9132], ["Hf", 0.1912, 0.6374, 0.9387], ["O", 0.7327, 0.0714, 0.9093], ["O", 0.9622, 0.7182, 0.8878], ["Hf", 0.8289, 0.9919, 0.9375], ["O", 0.6793, 0.3408, 0.964], ["O", 0.502, 0.7858, 0.7545], ["Hf", 0.0423, 0.9302, 0.8778], ["O", 0.2141, 0.5188, 0.7769], ["O", 0.9756, 0.6253, 0.8249], ["Hf", 0.1168, 0.5629, 0.6736], ["O", 0.3436, 0.1657, 0.6345], ["O", 0.2538, 0.7512, 0.7337], ["O", 0.6738, 0.1884, 0.6827], ["O", 0.4765, 0.4811, 0.9654], ["O", 0.5781, 0.8476, 0.6875], ["O", 0.7225, 0.4904, 0.8601], ["Hf", 0.3349, 0.9545, 0.7348], ["O", 0.3142, 0.3329, 0.8932], ["O", 0.9302, 0.822, 0.6882], ["O", 0.4049, 0.2357, 0.8255]]}, "structure_after_r2scan": {"lattice_angstrom": [[9.228, 5.328, 0.0], [-9.228, 5.328, 0.0], [0.0, 0.0, 45.774]], "sites_fractional": [["Si", 0.9999, 0.5012, 0.5998], ["Si", 0.1662, 0.8358, 0.5988], ["Si", 0.0015, 0.999, 0.5997], ["Si", 0.1668, 0.3338, 0.5991], ["Si", 0.3278, 0.666, 0.5988], ["Si", 0.3322, 0.1653, 0.5987], ["Si", 0.4994, 0.5012, 0.5982], ["Si", 0.6625, 0.8313, 0.5982], ["Si", 0.4995, 0.0014, 0.5983], ["Si", 0.6651, 0.334, 0.5982], ["Si", 0.8339, 0.6681, 0.5975], ["Si", 0.8359, 0.1655, 0.5981], ["C", 0.1645, 0.6677, 0.5853], ["C", 0.3342, 0.0007, 0.5847], ["C", 0.1664, 0.1667, 0.5855], ["C", 0.3326, 0.501, 0.5855], ["C", 0.4966, 0.8331, 0.5852], ["C", 0.4984, 0.3338, 0.5851], ["C", 0.6657, 0.6672, 0.5847], ["C", 0.8329, 0.9971, 0.5854], ["C", 0.6682, 0.1679, 0.5855], ["C", 0.8328, 0.4994, 0.5852], ["C", 0.9998, 0.8343, 0.5848], ["C", 0.0003, 0.3343, 0.5854], ["Si", 0.1662, 0.6668, 0.5439], ["Si", 0.3334, 0.9998, 0.5437], ["Si", 0.1665, 0.1664, 0.544], ["Si", 0.333, 0.4999, 0.5439], ["Si", 0.4988, 0.8331, 0.5438], ["Si", 0.4994, 0.3334, 0.5437], ["Si", 0.6664, 0.6669, 0.5435], ["Si", 0.8335, 0.999, 0.5439], ["Si", 0.6671, 0.1671, 0.5438], ["Si", 0.8334, 0.4996, 0.5438], ["Si", 1.0, 0.8338, 0.5437], ["Si", 0.0, 0.3336, 0.544], ["C", 0.1667, 0.5, 0.5301], ["C", 0.3333, 0.8333, 0.5301], ["C", 0.1667, 1.0, 0.5301], ["C", 0.3333, 0.3333, 0.5301], ["C", 0.5, 0.6667, 0.5301], ["C", 0.5, 0.1667, 0.5301], ["C", 0.6667, 0.5, 0.5301], ["C", 0.8333, 0.8333, 0.5301], ["C", 0.6667, 1.0, 0.5301], ["C", 0.8333, 0.3333, 0.5301], ["C", 0.0, 0.6667, 0.5301], ["C", 0.0, 0.1667, 0.5301], ["Si", 0.1667, 0.5, 0.4887], ["Si", 0.3333, 0.8333, 0.4887], ["Si", 0.1667, 1.0, 0.4887], ["Si", 0.3333, 0.3333, 0.4887], ["Si", 0.5, 0.6667, 0.4887], ["Si", 0.5, 0.1667, 0.4887], ["Si", 0.6667, 0.5, 0.4887], ["Si", 0.8333, 0.8333, 0.4887], ["Si", 0.6667, 1.0, 0.4887], ["Si", 0.8333, 0.3333, 0.4887], ["Si", 0.0, 0.6667, 0.4887], ["Si", 0.0, 0.1667, 0.4887], ["C", 0.1667, 0.6667, 0.4749], ["C", 0.3333, 0.0, 0.4749], ["C", 0.1667, 0.1667, 0.4749], ["C", 0.3333, 0.5, 0.4749], ["C", 0.5, 0.8333, 0.4749], ["C", 0.5, 0.3333, 0.4749], ["C", 0.6667, 0.6667, 0.4749], ["C", 0.8333, 0.0, 0.4749], ["C", 0.6667, 0.1667, 0.4749], ["C", 0.8333, 0.5, 0.4749], ["C", 0.0, 0.8333, 0.4749], ["C", 0.0, 0.3333, 0.4749], ["Si", 0.1667, 0.6667, 0.4337], ["Si", 0.3333, 0.0, 0.4337], ["Si", 0.1667, 0.1667, 0.4337], ["Si", 0.3333, 0.5, 0.4337], ["Si", 0.5, 0.8333, 0.4337], ["Si", 0.5, 0.3333, 0.4337], ["Si", 0.6667, 0.6667, 0.4337], ["Si", 0.8333, 0.0, 0.4337], ["Si", 0.6667, 0.1667, 0.4337], ["Si", 0.8333, 0.5, 0.4337], ["Si", 0.0, 0.8333, 0.4337], ["Si", 0.0, 0.3333, 0.4337], ["C", 1.0, 0.5, 0.42], ["C", 0.1667, 0.8333, 0.42], ["C", 0.0, 0.0, 0.42], ["C", 0.1667, 0.3333, 0.42], ["C", 0.3333, 0.6667, 0.42], ["C", 0.3333, 0.1667, 0.42], ["C", 0.5, 0.5, 0.42], ["C", 0.6667, 0.8333, 0.42], ["C", 0.5, 1.0, 0.42], ["C", 0.6667, 0.3333, 0.42], ["C", 0.8333, 0.6667, 0.42], ["C", 0.8333, 0.1667, 0.42], ["Si", 1.0, 0.5, 0.3787], ["Si", 0.1667, 0.8333, 0.3787], ["Si", 0.0, 0.0, 0.3787], ["Si", 0.1667, 0.3333, 0.3787], ["Si", 0.3333, 0.6667, 0.3787], ["Si", 0.3333, 0.1667, 0.3787], ["Si", 0.5, 0.5, 0.3787], ["Si", 0.6667, 0.8333, 0.3787], ["Si", 0.5, 1.0, 0.3787], ["Si", 0.6667, 0.3333, 0.3787], ["Si", 0.8333, 0.6667, 0.3787], ["Si", 0.8333, 0.1667, 0.3787], ["C", 0.1667, 0.6667, 0.3649], ["C", 0.3333, 0.0, 0.3649], ["C", 0.1667, 0.1667, 0.3649], ["C", 0.3333, 0.5, 0.3649], ["C", 0.5, 0.8333, 0.3649], ["C", 0.5, 0.3333, 0.3649], ["C", 0.6667, 0.6667, 0.3649], ["C", 0.8333, 0.0, 0.3649], ["C", 0.6667, 0.1667, 0.3649], ["C", 0.8333, 0.5, 0.3649], ["C", 0.0, 0.8333, 0.3649], ["C", 0.0, 0.3333, 0.3649], ["H", 0.1667, 0.6667, 0.3415], ["H", 0.3333, 0.0, 0.3415], ["H", 0.1667, 0.1667, 0.3415], ["H", 0.3333, 0.5, 0.3415], ["H", 0.5, 0.8333, 0.3415], ["H", 0.5, 0.3333, 0.3415], ["H", 0.6667, 0.6667, 0.3415], ["H", 0.8333, 0.0, 0.3415], ["H", 0.6667, 0.1667, 0.3415], ["H", 0.8333, 0.5, 0.3415], ["H", 0.0, 0.8333, 0.3415], ["H", 0.0, 0.3333, 0.3415], ["Si", 0.0015, 0.5004, 0.9992], ["Si", 0.1691, 0.8312, 0.9999], ["Si", 0.0017, 0.0017, 0.9993], ["Si", 0.1659, 0.3317, 1.0], ["Si", 0.3353, 0.6657, 0.0012], ["Si", 0.3301, 0.1642, 0.9987], ["Si", 0.4916, 0.4919, 0.0009], ["Si", 0.6662, 0.8302, 0.001], ["Si", 0.5012, 0.0035, 0.9986], ["Si", 0.6692, 0.335, 1.0], ["Si", 0.8383, 0.666, 0.0004], ["Si", 0.8304, 0.1637, 0.9998], ["C", 0.1675, 0.6656, 0.0141], ["C", 0.3342, 0.0003, 0.0129], ["C", 0.1669, 0.166, 0.0136], ["C", 0.3301, 0.4979, 0.0147], ["C", 0.5017, 0.836, 0.013], ["C", 0.4985, 0.3285, 0.0133], ["C", 0.6652, 0.6626, 0.0135], ["C", 0.8336, 0.9987, 0.0135], ["C", 0.6667, 0.1665, 0.0135], ["C", 0.8354, 0.4992, 0.014], ["C", 0.0034, 0.8357, 0.013], ["C", 0.998, 0.331, 0.0127], ["Si", 0.1664, 0.6662, 0.055], ["Si", 0.3337, 0.0004, 0.0545], ["Si", 0.1669, 0.1663, 0.0548], ["Si", 0.3323, 0.4993, 0.0553], ["Si", 0.5003, 0.8343, 0.0548], ["Si", 0.4994, 0.3318, 0.0547], ["Si", 0.6662, 0.6656, 0.0548], ["Si", 0.8337, 0.9999, 0.0549], ["Si", 0.6664, 0.1665, 0.0548], ["Si", 0.8338, 0.4996, 0.0549], ["Si", 0.0009, 0.8341, 0.0546], ["Si", 0.9994, 0.3329, 0.0545], ["C", 0.1667, 0.5, 0.0686], ["C", 0.3333, 0.8333, 0.0686], ["C", 0.1667, 1.0, 0.0686], ["C", 0.3333, 0.3333, 0.0686], ["C", 0.5, 0.6667, 0.0686], ["C", 0.5, 0.1667, 0.0686], ["C", 0.6667, 0.5, 0.0686], ["C", 0.8333, 0.8333, 0.0686], ["C", 0.6667, 1.0, 0.0686], ["C", 0.8333, 0.3333, 0.0686], ["C", 0.0, 0.6667, 0.0686], ["C", 0.0, 0.1667, 0.0686], ["Si", 0.1667, 0.5, 0.11], ["Si", 0.3333, 0.8333, 0.11], ["Si", 0.1667, 1.0, 0.11], ["Si", 0.3333, 0.3333, 0.11], ["Si", 0.5, 0.6667, 0.11], ["Si", 0.5, 0.1667, 0.11], ["Si", 0.6667, 0.5, 0.11], ["Si", 0.8333, 0.8333, 0.11], ["Si", 0.6667, 1.0, 0.11], ["Si", 0.8333, 0.3333, 0.11], ["Si", 0.0, 0.6667, 0.11], ["Si", 0.0, 0.1667, 0.11], ["C", 0.1667, 0.6667, 0.1238], ["C", 0.3333, 0.0, 0.1238], ["C", 0.1667, 0.1667, 0.1238], ["C", 0.3333, 0.5, 0.1238], ["C", 0.5, 0.8333, 0.1238], ["C", 0.5, 0.3333, 0.1238], ["C", 0.6667, 0.6667, 0.1238], ["C", 0.8333, 0.0, 0.1238], ["C", 0.6667, 0.1667, 0.1238], ["C", 0.8333, 0.5, 0.1238], ["C", 0.0, 0.8333, 0.1238], ["C", 0.0, 0.3333, 0.1238], ["Si", 0.1667, 0.6667, 0.165], ["Si", 0.3333, 0.0, 0.165], ["Si", 0.1667, 0.1667, 0.165], ["Si", 0.3333, 0.5, 0.165], ["Si", 0.5, 0.8333, 0.165], ["Si", 0.5, 0.3333, 0.165], ["Si", 0.6667, 0.6667, 0.165], ["Si", 0.8333, 0.0, 0.165], ["Si", 0.6667, 0.1667, 0.165], ["Si", 0.8333, 0.5, 0.165], ["Si", 0.0, 0.8333, 0.165], ["Si", 0.0, 0.3333, 0.165], ["C", 1.0, 0.5, 0.1787], ["C", 0.1667, 0.8333, 0.1787], ["C", 0.0, 0.0, 0.1787], ["C", 0.1667, 0.3333, 0.1787], ["C", 0.3333, 0.6667, 0.1787], ["C", 0.3333, 0.1667, 0.1787], ["C", 0.5, 0.5, 0.1787], ["C", 0.6667, 0.8333, 0.1787], ["C", 0.5, 1.0, 0.1787], ["C", 0.6667, 0.3333, 0.1787], ["C", 0.8333, 0.6667, 0.1787], ["C", 0.8333, 0.1667, 0.1787], ["Si", 1.0, 0.5, 0.22], ["Si", 0.1667, 0.8333, 0.22], ["Si", 0.0, 0.0, 0.22], ["Si", 0.1667, 0.3333, 0.22], ["Si", 0.3333, 0.6667, 0.22], ["Si", 0.3333, 0.1667, 0.22], ["Si", 0.5, 0.5, 0.22], ["Si", 0.6667, 0.8333, 0.22], ["Si", 0.5, 1.0, 0.22], ["Si", 0.6667, 0.3333, 0.22], ["Si", 0.8333, 0.6667, 0.22], ["Si", 0.8333, 0.1667, 0.22], ["C", 0.1667, 0.6667, 0.2338], ["C", 0.3333, 0.0, 0.2338], ["C", 0.1667, 0.1667, 0.2338], ["C", 0.3333, 0.5, 0.2338], ["C", 0.5, 0.8333, 0.2338], ["C", 0.5, 0.3333, 0.2338], ["C", 0.6667, 0.6667, 0.2338], ["C", 0.8333, 0.0, 0.2338], ["C", 0.6667, 0.1667, 0.2338], ["C", 0.8333, 0.5, 0.2338], ["C", 0.0, 0.8333, 0.2338], ["C", 0.0, 0.3333, 0.2338], ["H", 0.1667, 0.6667, 0.2572], ["H", 0.3333, 0.0, 0.2572], ["H", 0.1667, 0.1667, 0.2572], ["H", 0.3333, 0.5, 0.2572], ["H", 0.5, 0.8333, 0.2572], ["H", 0.5, 0.3333, 0.2572], ["H", 0.6667, 0.6667, 0.2572], ["H", 0.8333, 0.0, 0.2572], ["H", 0.6667, 0.1667, 0.2572], ["H", 0.8333, 0.5, 0.2572], ["H", 0.0, 0.8333, 0.2572], ["H", 0.0, 0.3333, 0.2572], ["O", 0.3206, 0.658, 0.6351], ["Hf", 0.6572, 0.9813, 0.7632], ["O", 0.5821, 0.0497, 0.7976], ["O", 0.158, 0.9213, 0.8455], ["O", 0.9409, 0.3814, 0.7923], ["O", 0.7434, 0.3955, 0.747], ["O", 0.6137, 0.6146, 0.686], ["O", 0.6507, 0.3353, 0.6347], ["O", 0.8366, 0.7953, 0.8512], ["O", 0.5039, 0.1535, 0.9111], ["O", 0.5104, 0.332, 0.687], ["O", 0.1407, 0.559, 0.8631], ["O", 0.0067, 0.9401, 0.8035], ["Hf", 0.917, 0.507, 0.8706], ["O", 0.7716, 0.8928, 0.7431], ["Hf", 0.8399, 0.9375, 0.8232], ["O", 0.2089, 0.4841, 0.9138], ["O", 0.7882, 0.4879, 0.6943], ["Hf", 0.1205, 0.8211, 0.8044], ["O", 0.1481, 0.1191, 0.6871], ["O", 0.9971, 0.1405, 0.9126], ["Tm", 0.6592, 0.623, 0.945], ["O", 0.6685, 0.8341, 0.7974], ["O", 0.5145, 0.0163, 0.6349], ["Hf", 0.6751, 0.0096, 0.661], ["Hf", 0.3091, 0.5734, 0.739], ["Hf", 0.0312, 0.1773, 0.663], ["O", 0.3087, 0.1491, 0.9619], ["O", 0.8278, 0.6628, 0.6331], ["O", 0.8383, 0.3345, 0.9019], ["O", 0.8435, 0.0184, 0.6835], ["Hf", 0.775, 0.2021, 0.8167], ["Hf", 0.5947, 0.4321, 0.7255], ["O", 0.7631, 0.6555, 0.7337], ["Hf", 0.4763, 0.1626, 0.7874], ["O", 0.9772, 0.3217, 0.6813], ["O", 0.5326, 0.0427, 0.7422], ["Tm", 0.2137, 0.1634, 0.7341], ["O", 0.8403, 0.1477, 0.6339], ["Hf", 0.6917, 0.5145, 0.6593], ["O", 0.1453, 0.1914, 0.7767], ["Hf", 0.6418, 0.6914, 0.766], ["O", 0.81, 0.1445, 0.9633], ["Hf", 0.2858, 0.4805, 0.8748], ["O", 0.6085, 0.4843, 0.9087], ["O", 0.9923, 0.6854, 0.7684], ["O", 0.4378, 0.2451, 0.7481], ["Hf", 0.191, 0.2124, 0.9329], ["O", 0.1868, 0.8287, 0.9642], ["Hf", 0.9772, 0.6837, 0.7226], ["O", 0.6724, 0.3128, 0.8063], ["Hf", 0.695, 0.6391, 0.8774], ["O", 0.5097, 0.5136, 0.6347], ["O", 0.3006, 0.566, 0.6905], ["Hf", 0.4675, 0.6506, 0.6621], ["O", 0.1757, 0.0182, 0.911], ["O", 0.7759, 0.8035, 0.9103], ["O", 0.24, 0.7288, 0.8094], ["O", 0.8446, 0.6664, 0.9654], ["Hf", 0.6877, 0.205, 0.9346], ["O", 0.3427, 0.6678, 0.9656], ["O", 0.1244, 0.9137, 0.7262], ["O", 0.163, 0.3366, 0.7297], ["Hf", 0.0335, 0.286, 0.7653], ["Hf", 0.7576, 0.82, 0.703], ["O", 0.0124, 0.5052, 0.7179], ["Hf", 0.1217, 0.9182, 0.6706], ["O", 0.9089, 0.3247, 0.849], ["O", 0.0133, 0.0059, 0.636], ["O", 0.1636, 0.3314, 0.6349], ["O", 0.0048, 0.5067, 0.6353], ["Hf", 0.826, 0.3143, 0.7116], ["O", 0.6399, 0.8262, 0.6343], ["O", 0.8667, 0.1098, 0.7929], ["Tm", 0.179, 0.1663, 0.8222], ["O", 0.4767, 0.5191, 0.7422], ["Hf", 0.8225, 0.5051, 0.7885], ["O", 0.3371, 0.0034, 0.689], ["O", 0.1043, 0.721, 0.6844], ["O", 0.504, 0.0238, 0.9619], ["O", 0.6742, 0.8276, 0.9646], ["Tm", 0.5, 0.3029, 0.881], ["Hf", 0.479, 0.1616, 0.6634], ["O", 0.0164, 0.5098, 0.9637], ["O", 0.6825, 0.5701, 0.7921], ["O", 0.8374, 0.1846, 0.7412], ["Hf", 0.878, 0.1684, 0.8804], ["O", 0.0045, 0.0771, 0.8569], ["Hf", 0.3218, 0.9783, 0.9341], ["O", 0.4967, 0.5972, 0.8677], ["O", 0.1669, 0.8511, 0.6337], ["O", 0.0001, 0.018, 0.9629], ["O", 0.2057, 0.3834, 0.8346], ["O", 0.2832, 0.9738, 0.7765], ["Hf", 0.1276, 0.5252, 0.8185], ["O", 0.1671, 0.3223, 0.9644], ["O", 0.7481, 0.0469, 0.8473], ["O", 0.2792, 0.804, 0.9132], ["Hf", 0.1904, 0.6264, 0.9385], ["O", 0.7222, 0.052, 0.9099], ["O", 0.9485, 0.6904, 0.8885], ["Hf", 0.8234, 0.9779, 0.9376], ["O", 0.6789, 0.3334, 0.9642], ["O", 0.4947, 0.7603, 0.754], ["Hf", 0.0353, 0.9033, 0.8777], ["O", 0.202, 0.4915, 0.7764], ["O", 0.9635, 0.5956, 0.8247], ["Hf", 0.1098, 0.5425, 0.6734], ["O", 0.3391, 0.1586, 0.6344], ["O", 0.2472, 0.725, 0.7342], ["O", 0.6612, 0.1662, 0.6835], ["O", 0.4751, 0.4774, 0.9661], ["O", 0.5699, 0.832, 0.6874], ["O", 0.711, 0.4642, 0.8604], ["Hf", 0.3228, 0.9265, 0.733], ["O", 0.3032, 0.3075, 0.8926], ["O", 0.9191, 0.7986, 0.6882], ["O", 0.391, 0.199, 0.8221]]}, "definitions": "The barrier for holes is the channel's valence edge less the insulator's, and that for electrons is the insulator's conduction edge less the channel's. By our own rule, the glass's valence edge passes over one filled level for every 20 anions, which in oxides usually puts it 0.2 to 0.7 eV under the highest, and with nitrogen can put it further. Its conduction edge passes over up to as many empty levels that are spread over fewer than ten atoms.", "run_times": ["r²SCAN and HSE06 on the channel's crystal in our DFT code (8 atoms): 8 s on 16 vCPUs (Intel Xeon).", "melt, quench and vibrations of the glass with PET-MAD, 6 runs (106 atoms): 1,986 to 2,251 s each on 4 vCPUs (AMD EPYC).", "r²SCAN relaxation of the glass in our DFT code, 6 runs (106 atoms): 213 to 810 s each on 16 vCPUs (AMD EPYC, Intel Xeon).", "levels of the glass in our DFT code, once with HSE06 and twice with dielectric-dependent PBE0, 6 runs (106 atoms): 457 to 835 s each on 16 vCPUs (AMD EPYC, Intel Xeon).", "melt and quench of the insulator on the channel with PET-MAD, 10 runs (286 atoms): 1,159 to 1,837 s each on 16 vCPUs (AMD EPYC).", "r²SCAN relaxation of the stack in our DFT code, 10 runs (382 atoms): 309 to 1,079 s each on 16 vCPUs (AMD EPYC, Intel Xeon)."]}